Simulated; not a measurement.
{"formula": "Bi2O2(SeO3)", "space_group": "Aem2", "property": "the electronic and static permittivities, Born charges and optical vibrations at Γ", "method": {"name": "the dielectric response, starting from the crystal as relaxed in revPBE+D3", "program": "our DFT code", "run_in": "revPBE+D3", "as_run": ["Our DFT code calculated the response to a field and the vibrations at Γ by perturbation theory in revPBE+D3, for the relaxed crystal."], "by_quantity": ["birefringence: revPBE+D3, of the electrons alone, at long wavelengths; in size", "refractive index: revPBE+D3, of the electrons alone, at long wavelengths"], "in_general": "Perturbation theory gives the electronic permittivity and, except in most magnets, the Born charges. Where it can't take the ground state's functional, another stands in. Harmonic vibrations give the ions' part. Against measurements, r²SCAN's electronic permittivity was typically 5% off (HSE06's 2%), at worst 31% high or 66% low, and the top frequency 3%. Across 120 crystals, r²SCAN's static permittivity was typically 4% off below 20, and 21% above. Our DFT code gives the electrons' response and force constants. A repeat uses VASP. Our own scripts take slopes where runs give only forces or Berry phases, impose symmetry and sum rules, find the modes, and apply Gonze and Lee's formulas."}, "notes": ["Our DFT code calculated the response to a field and the vibrations at Γ by perturbation theory in revPBE+D3, for the relaxed crystal."], "caution": "Some of these results are doubtful; see the notes after them.", "structure": {"cell": {"a": 11.372, "b": 16.381, "c": 5.526}, "sites": [["Bi", "4c", 0.1175, 0.25, 0], ["Bi", "4c", 0.3766, 0.25, 0.477], ["Bi", "8d", 0.1123, 0.0851, 0.4708], ["Se", "8d", 0.3627, 0.0856, 0.9626], ["O", "4a", 0, 0, 0.2517], ["O", "4c", 0.2021, 0.25, 0.3694], ["O", "8d", 0.0086, 0.1628, 0.2035], ["O", "8d", 0.2379, 0.05, 0.1006], ["O", "8d", 0.2967, 0.1557, 0.7659], ["O", "8d", 0.4266, 0.1472, 0.1797]], "relaxed_in": "revPBE+D3", "starting_structure": "a measured one from the Crystallography Open Database"}, "values": {"electronic_permittivity": 5.19, "static_permittivity": null, "refractive_index": 2.277, "birefringence": 0.132, "lowest_optical_vibration_at_Γ_in_cm⁻¹": 14, "highest_vibration_at_Γ_without_the_longitudinal_shift_in_cm⁻¹": 776, "highest_vibration_at_Γ_with_the_longitudinal_shift_in_cm⁻¹": 780}, "notes_on_the_results": {"notes": ["Electronic permittivity ε∞, with the ions held: 4.90 along a, 5.15 along b and 5.50 along c, with a mean of 5.19. Well below the gap and above the vibrations, the mean gives a refractive index of 2.277, and the birefringence is 0.132. Light that passes straight through the layers has indices of 2.270 and 2.346, which differ by 0.076.", "Born charges in e, as means over directions, with their range over an element's sites: Bi +4.12 to +4.54, Se +3.01, O −2.69 to −2.15.", "The static permittivity is too unsure to count as a result. A polar vibration, at 14 cm⁻¹, is too near zero to tell whether the crystal would distort, since for such a vibration a real frequency under 20 cm⁻¹ can't be told from an imaginary one. As calculated, the static permittivity would be 15.2 along a, 215 along b and 33.9 along c, with a mean of 88.0. The polar vibrations' mean frequency, weighted by what each adds and taken over inverse squares, is only roughly 16 cm⁻¹.", "Optical vibrations at Γ, without the longitudinal shift, run from 14 to 776 cm⁻¹, and number 93. The lowest one's kinetic energy is 67% Bi and 24% O, and the highest one's 89% O and 11% Se. With the field that a long polar wave brings, the highest frequency in any direction is 780 cm⁻¹."], "on_the_method": {"caveats": ["The static permittivity is too unsure to count as a result. A polar vibration, at 14 cm⁻¹, is too near zero to tell whether the crystal would distort, since for such a vibration a real frequency under 20 cm⁻¹ can't be told from an imaginary one."]}}, "run_times": {"this_calculation": ["Our DFT code, revPBE+D3 DFPT Γ-point phonons, permittivity and Born charges with their ground state (32 atoms, 45 k-points, further k-points of its own for the field's response): 6.9 min on 16 vCPUs (Intel Xeon)."]}}